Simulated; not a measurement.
{"formula": "CaCoGe2", "space_group": "Cmcm", "property": "orbital make-up of the electronic states", "method": {"name": "r²SCAN, with Löwdin's projections of the states", "program": "our DFT code", "known_error": "In our tests on 61 crystals, our DFT code and VASP agreed within 0.05 eV on a centre and 1 point on a share nine times in ten, but another choice of orbitals often changes a share by 10 to 60% of itself, and typically moves a centre by 0.1 eV, or by 0.3 for an early metal's d and 0.7 for a metal's p."}, "notes": ["Our DFT code projects the states on free atoms' orbitals, made orthogonal by Löwdin's method, and our own script averages over energy, so counts and shares are approximate.", "A shell's centre is the mean energy of the middle 80% of its filled states, over all its element's atoms, and its marks are the means around their 10% and 90% points. Its count includes its share of the bonds, so a formally empty shell has one too.", "Energies are from the Fermi level, and states are counted down to −12 eV, or −17 for Ge 4s and Ge 4p. A shell may have gaps between its marks, so its centre is a mean and needn't be a level. Weight in a distant band can pull a mark far out, and the centre too.", "Densities of states are of both spins, and are converged to about 5%, except beside narrow peaks and in dips. Those at the Fermi level are averaged over about 0.1 eV, so beside a steep edge they take in its tail.", "The rest of the states lies in shells that aren't named, such as most elements' outer s, or in no orbital, as between the atoms. Most metals' empty p shells aren't projected on, so their neighbours' counts and shares take in part of that weight.", "The empty d shell of Ca is projected on for the shares, and not for the counts.", "The d shell of Ca is wide enough to take in part of the neighbours' states, so its weight at the Fermi level can be too high.", "The remaining notes are on the crystal's structure and ground state.", "r²SCAN puts the magnetic metals Cr, Fe and Co too low in energy beside many of their compounds, so one that has been made can seem unstable, most of all where that element is among its competing phases."], "structure": {"cell": {"a": 4.274, "b": 16.619, "c": 4.084}, "sites": [["Ca", "4c", 0, 0.1077, 0.25], ["Co", "4c", 0, 0.3178, 0.25], ["Ge", "4c", 0, 0.4544, 0.25], ["Ge", "4c", 0, 0.7508, 0.25]], "relaxed_in": "r²SCAN", "starting_structure": "a calculated one from the Alexandria database"}, "values": {"filled_shells": {"Co 3d": {"electrons_per_atom": 8.1, "centre_eV": -1.51, "lower_mark_eV": -3.2, "upper_mark_eV": -0.5}, "Ge 4s": {"electrons_per_atom": 1.5, "centre_eV": -8.83, "lower_mark_eV": -11.0, "upper_mark_eV": -4.5}, "Ge 4p": {"electrons_per_atom": 3.2, "centre_eV": -3.09, "lower_mark_eV": -6.9, "upper_mark_eV": -0.8}}, "states_at_the_fermi_level_per_eV_per_atom": 0.55, "mean_states_per_eV_per_atom_in_ranges_from_the_fermi_level": {"−1.5 to 0 eV": 1.08, "−0.3 to 0 eV": 0.64, "0 to 0.3 eV": 0.48, "0 to 1.5 eV": 0.41}, "shares_at_the_fermi_level_percent": {"Co 3d": 45, "Ge 4p": 31, "Ca 3d": 15, "Ge 4s": 4, "the rest": 6}, "states_at_the_fermi_level_per_eV_per_atom_of_its_element": {"Ca 3d": 0.32, "Co 3d": 1.0, "Ge 4s": 0.043, "Ge 4p": 0.34}}, "ground_state": {"method": "r²SCAN", "program": "our DFT code", "energy_above_hull_meV_per_atom": 44, "magnetic_order": "none"}, "notes_on_the_results": {"notes": ["Within 1.5 eV of the Fermi level the density of states, per eV and atom and averaged over about 0.1 eV, is highest (1.72) at −1.10 eV. It stays above half of that from −1.58 to −0.68 eV, which reaches beyond those 1.5 eV. Within 1.5 eV of the Fermi level it is lowest (0.33) at the upper end of that range."]}, "run_times": {"this_property": ["Our DFT code, r²SCAN single point with density of states, 2 runs (8 atoms, 9×9×9 k-mesh, 16×16×16 k-mesh for the density of states): 25 to 53 s each on 16 vCPUs.", "Of these, the runs added for the analysis of the shells (methods run: r²SCAN) used 14 vCPU-minutes.", "Of these, the runs added for the analysis of the Fermi level (methods run: r²SCAN) used 6.7 vCPU-minutes.", "A calculation may also rest on runs that weren't added for it."]}}